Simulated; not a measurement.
{"formula": "La3Cu4Ag2", "space_group": "C2/m", "property": "electric field gradients and quadrupole couplings", "method": {"name": "r²SCAN", "program": "dft", "known_error": "In our tests on 74 crystals, 83 quadrupole couplings of various elements lay typically 10% from the measured ones, and within 25% four times in five, though small ones can be far off."}, "notes": ["The gradients are for atoms at rest. Vzz is the tensor's principal value of largest size. A coupling is the size of eQVzz/h, for the isotope's tabulated quadrupole moment Q (Stone, IAEA, INDC(NDS)-0833, 2021). A site's number counts its element's sites in the structure's order."], "caution": "Some of these results are doubtful; see the notes after them.", "values": {"sites": {"La1": {"Vzz_1e21_V_per_m2": 1.14, "asymmetry": 0.99, "isotope": "139La", "quadrupole_coupling_size_MHz": 5.69, "highest_NQR_line_MHz": 1.09}, "La2": {"Vzz_1e21_V_per_m2": 1.88, "asymmetry": 0.24, "isotope": "139La", "quadrupole_coupling_size_MHz": 9.38, "highest_NQR_line_MHz": 2.0}, "Cu1": {"Vzz_1e21_V_per_m2": 5.51, "asymmetry": 0.51, "Vzz_axis": "at 90° to its shortest bond (to Cu)", "isotope": "63Cu", "quadrupole_coupling_size_MHz": 29.3, "highest_NQR_line_MHz": 15.3}, "Cu2": {"Vzz_1e21_V_per_m2": 6.09, "asymmetry": 0.39, "Vzz_axis": "at 88° to its shortest bond (to Cu)", "isotope": "63Cu", "quadrupole_coupling_size_MHz": 32.4, "highest_NQR_line_MHz": 16.6}, "Ag": {"Vzz_1e21_V_per_m2": 11.0, "asymmetry": 0.16}}}, "structure": {"cell": {"a": 10.989, "b": 4.436, "c": 8.64, "beta": 109.17}, "sites": [["La", "2a", 0, 0, 0], ["La", "4i", 0.3398, 0, 0.326], ["Cu", "4i", 0.0577, 0, 0.4002], ["Cu", "4i", 0.272, 0, 0.9509], ["Ag", "4i", 0.3793, 0, 0.7179]], "relaxed_in": "r²SCAN", "starting_structure": "a calculated one from the Alexandria database"}, "ground_state": {"method": "r²SCAN", "program": "dft", "energy_above_hull_meV_per_atom": 22, "magnetic_order": "none"}, "notes_on_the_results": {"notes": ["By Löwdin's projections, Cu1's d orbitals hold 9.75 electrons, and dxy + dx²−y² − (dxz + dyz)/2 − dz² is −0.01, with z along the axis of Vzz; Cu2's d orbitals hold 9.74 electrons, and dxy + dx²−y² − (dxz + dyz)/2 − dz² is 0.00, with z along the axis of Vzz. These counts move charge from anions to cations, so they compare only between sites with like neighbours, and to about 0.03 electron. A positive imbalance makes Vzz more positive, but uneven p orbitals, which aren't counted, often outweigh it.", "At La1, La2 and Ag, a coarser mesh of k-points may change the gradient by up to a quarter, or by 0.04 × 10²¹ V/m² where it is small.", "Where the asymmetry is near 1, Vzz's sign and axis say little."]}, "run_times": {"this_property": ["r²SCAN single point with electric field gradients, 2 runs (9 atoms): 26 s (972 k-points) and 59 s (2,304 k-points) on 16 vCPUs (AMD EPYC).", "r²SCAN single point (9 atoms, 480 k-points): 24 s on 16 vCPUs (AMD EPYC).", "Together these used 29 vCPU-minutes."]}}